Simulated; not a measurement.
{"property": "hyperfine couplings of a paramagnetic defect, as ESR and ENDOR would see them", "host": "crystalline InGaZnO₄, with Ga and Zn ordered in rows", "formula": "InGaZnO4", "defect": "P on a site of O", "symbol": "P_O", "charge": 2, "spin_S": "1/2", "lies_on": "site 3 of O's 4 kinds (2 Ga and 2 Zn at a mean 2.03 Å in the crystal)", "method": "Every coupling is calculated by DFT, and not measured, in the plane-wave PAW program VASP 6.6.1 (a patched build), with the tensors as in Szász, Hornos, Marsman and Gali (Phys. Rev. B 88, 075202). Each is under its method's name: the screened hybrid HSE06; DD-PBE0, an unscreened hybrid with a share of 1/ε∞ = 0.247 of exact exchange (with ε∞ from r²SCAN in our DFT code); the meta-GGA r²SCAN; or the GGA PBEsol. With less exact exchange a trapped carrier tends to spread further. The cell has 168 sites, on r²SCAN's lattice from our DFT code, with the Γ point alone, a cutoff of 405 eV and the PAW files Ga_d_GW, In_d, O, P_GW and Zn_GW. The starting structure and the spin came from an earlier search over sites, shapes and spins, in r²SCAN and HSE06 in our DFT code. HSE06 relaxed it at that spin, aiming at forces under 0.05 eV/Å. Each method was then made self-consistent at that one structure and spin, from HSE06's orbitals. The contact term includes VASP's perturbative term for the core's polarisation at O, which VASP finds with a GGA's potential in every method. It leaves out the frozen core's polarisation at Ga, In, P and Zn. The calculation is scalar-relativistic, with no spin–orbit coupling, and so has no g shift and no orbital term. It has no vibrations either. Nuclear spins, moments and abundances are from EasySpin's table, after Stone (IAEA INDC(NDS)-0658 and 0650). For Zn the quadrupole moment is from Stone's later table (INDC(NDS)-0833).", "lab_check": "For nuclei other than transition-metal guests' own, the method passed its check against 73 measured couplings of 45 centres: HSE06's median error in a coupling's size was 7%, with 65 within 30%. DD-PBE0's was 7%, r²SCAN's 10% and PBEsol's 19%. HSE06's median error in 16 measured quadrupole couplings' sizes was 8%, and 58 of 71 centres had the point group of their source's model. Signs weren't checked, and many of the measured values were read from abstracts or from others' tables. Another 8 measured centres have no finished calculation.", "known_error": "In tests in HSE06 on a few centres, the largest coupling of the atom with the most spin changed by up to 7% in a cell twice as large (5 centres, in SiC, AlN, Si₃N₄ and HfO₂), by up to 3% with a higher cutoff and finer grids (9 centres), and by under 1% when relaxed further (10). In the first two of those tests, weaker couplings changed by up to 11% and 6%. All of those were at the Γ point. For five more centres in smaller cells of InGaZnO₄, In₂O₃ and ZnO, three of them at a mean-value point, the higher cutoff and finer grids changed none by over 4%. In narrower gaps the spin reaches further, and the errors are larger: for Se⁺ in Si, in PBEsol, 512 sites on a mesh changed the nearest Si's coupling by about 20%, and a weaker one by over a factor of two. Each PAW file was tested on a few small radicals or free ions, against all-electron X2C in PySCF in the same functional, with the coupling's operator by our own code. Each isotope below has VASP's error in a for the worst test with s-like spin, and for the worst with pure p or d spin, whose a comes from polarisation alone, where there was such a test. Those errors are percentages of the all-electron HSE06 value, and a positive one lies on the side away from zero. With p or d spin, much of r²SCAN's and PBEsol's difference from HSE06 in a is this error in the core's treatment, so b and the atoms' spins compare the functionals more fairly. The field gradients weren't tested in that way. Quadrupole couplings of B, Zn, Ga, Ge and In may be somewhat off. Searching 47 defects again, with three times the random moves, found a state that was over 0.1 eV lower at 5 of their 154 stable charges (3%), all in oxides.", "definitions": "Couplings are for H = S·A·I, with the state's whole spin S, and include the sign of the isotope's magnetic moment. The isotropic part a is the contact term. The axial part b is half of the dipolar principal value of largest size, so an axial tensor has a + 2b along its axis and a − b across it. At g = 2, 28.0 MHz splits a line by 1 mT. Vzz is the electric field gradient's principal value of largest size, and η is |Vxx − Vyy|/|Vzz|. In the methods other than HSE06, b and Vzz are from the principal values whose axes lie nearest to HSE06's. An atom's spin is the net spin, in electrons, of all the space that is nearer to it than to any other atom, so a vacancy's is shared among its neighbours. The parts by angular momentum are those within its PAW sphere, which misses much of a diffuse orbital and can take in some of a neighbour's. Places are in Å from the defect's middle. They and the axes are in the Cartesian frame of the primitive cell below. A small v is a vacancy.", "notes": ["In the search this charge was never the lowest, at any Fermi level in the gap, so it would be seen only out of equilibrium, as after light or irradiation."], "structure_in_HSE06": {"in_words": "One P lies 0.77 Å from a 4-fold site of O, with 1 O at 1.61 Å, 1 Zn at 2.30 Å and 2 Ga at 2.32 Å.", "atoms_as_element_x_y_z_spin": ["P 0.00 0.00 0.00 0.49", "O 0.79 0.45 -1.33 0.11", "Zn 1.84 1.11 0.82 0.12", "Ga -2.10 0.93 0.30 0.02", "Ga -0.28 -2.28 0.34 0.03", "O -0.40 -2.16 -1.62 0.05", "O -2.07 0.78 -1.66 0.04"]}, "spin_on_all_atoms_by_element": {"HSE06": {"Ga": 0.05, "In": 0.01, "O": 0.33, "P": 0.49, "Zn": 0.12}, "DD-PBE0": {"Ga": 0.05, "In": 0.01, "O": 0.33, "P": 0.49, "Zn": 0.12}, "r²SCAN": {"Ga": 0.04, "In": 0.01, "O": 0.36, "P": 0.47, "Zn": 0.12}, "PBEsol": {"Ga": 0.05, "In": 0.01, "O": 0.38, "P": 0.43, "Zn": 0.13}}, "isotopes": {"³¹P": {"I": "1/2", "γ/2π_MHz/T": 17.251, "natural_abundance_percent": 100.0, "tests_on_radicals": {"with s-like spin": {"all_electron_a_in_HSE06_MHz": 1159, "VASP's_error_percent": {"HSE06": 2, "r²SCAN": -4, "PBEsol": 3}}, "with pure p spin": {"all_electron_a_in_HSE06_MHz": 131, "VASP's_error_percent": {"HSE06": 14, "r²SCAN": -21, "PBEsol": 31}}, "VASP's_error_in_b_in_HSE06_percent": -1}}, "¹¹⁵In": {"I": "9/2", "γ/2π_MHz/T": 9.386, "Q_barn": 0.77, "natural_abundance_percent": 95.71, "tests_on_radicals": {"with s-like spin": {"all_electron_a_in_HSE06_MHz": 3007, "VASP's_error_percent": {"HSE06": -3, "r²SCAN": 0, "PBEsol": 1}}, "with pure p spin": {"all_electron_a_in_HSE06_MHz": -489, "VASP's_error_percent": {"HSE06": -3, "r²SCAN": 2, "PBEsol": -2}}, "VASP's_error_in_b_in_HSE06_percent": 0}}, "¹⁷O": {"I": "5/2", "γ/2π_MHz/T": -5.774, "Q_barn": -0.0256, "natural_abundance_percent": 0.038, "tests_on_radicals": {"with s-like spin": {"all_electron_a_in_HSE06_MHz": -275, "VASP's_error_percent": {"HSE06": 3, "r²SCAN": 15, "PBEsol": 6}}, "with pure p spin": {"all_electron_a_in_HSE06_MHz": -58.8, "VASP's_error_percent": {"HSE06": 5, "r²SCAN": 69, "PBEsol": 19}}, "VASP's_error_in_b_in_HSE06_percent": 2}}, "⁶⁷Zn": {"I": "5/2", "γ/2π_MHz/T": 2.669, "Q_barn": 0.122, "natural_abundance_percent": 4.1, "tests_on_radicals": {"with s-like spin": {"all_electron_a_in_HSE06_MHz": 577, "VASP's_error_percent": {"HSE06": -2, "r²SCAN": -1, "PBEsol": 0}}, "VASP's_error_in_b_in_HSE06_percent": 3}}, "⁶⁹Ga": {"I": "3/2", "γ/2π_MHz/T": 10.248, "Q_barn": 0.171, "natural_abundance_percent": 60.108, "tests_on_radicals": {"with s-like spin": {"all_electron_a_in_HSE06_MHz": 1783, "VASP's_error_percent": {"HSE06": -1, "r²SCAN": -3, "PBEsol": 0}}, "with pure p spin": {"all_electron_a_in_HSE06_MHz": -310, "VASP's_error_percent": {"HSE06": 22, "r²SCAN": 31, "PBEsol": 5}}, "VASP's_error_in_b_in_HSE06_percent": -2}}}, "about_the_shells": "No symmetry was imposed on the runs. The approximate point group has those of the crystal's operations that keep the nearby atoms within 0.07 Å (0.2 Å in a flexible network, if its bonds match), and the main spins and their couplings within 15%, in HSE06 or on a mesh if one was run. Spins and tensors are averaged over it, since the supercell and its k-point often have less symmetry than the defect. Where they split like nuclei by more than that, the group found is too low. A shell is the nuclei of one element that lie about as far from the defect's middle and whose principal values match within about 5% of the largest, by symmetry or by chance. Its values are their mean, and its place, neighbours and axis are those of one of them. Only the defect's own atoms, those with the most spin and the most strongly coupled are given, and none that lies nearly as close to the defect's image in the next cell. The values are for one frozen structure, whose spin can be gathered on fewer atoms than ESR finds. A real centre that hops or tunnels between like distortions shows their average, and one on another of the host's sites may differ.", "approximate_point_group": "C1", "shells": [{"nucleus": "³¹P", "count": 1, "role": "the defect's own and the one with the most spin in HSE06", "place_Å": "0.00 0.00 0.00", "neighbours": "1 O at 1.61 Å, 1 Zn at 2.30 Å and 2 Ga at 2.32 Å", "spin_on_each_atom": {"HSE06": 0.493, "DD-PBE0": 0.493, "r²SCAN": 0.468, "PBEsol": 0.429}, "spin_in_its_sphere_in_HSE06": {"s": 0.011, "p": 0.298, "d": 0.013}, "isotropic_a_MHz": {"HSE06": 110, "DD-PBE0": 105, "r²SCAN": 194, "PBEsol": 112}, "axial_b_MHz": {"HSE06": 209, "DD-PBE0": 209, "r²SCAN": 198, "PBEsol": 180}, "principal_values_in_HSE06_MHz": [528, -106, -93.3], "axis_of_b_in_HSE06": "0.71 0.44 0.54"}, {"nucleus": "¹¹⁵In", "count": 1, "place_Å": "-0.46 -0.23 -3.01", "from_the_nearest_atom_with_the_most_spin_Å": 3.06, "neighbours": "6 O at 2.06 to 2.38 Å", "spin_on_each_atom": {"HSE06": 0.006, "DD-PBE0": 0.006, "r²SCAN": 0.006, "PBEsol": 0.008}, "spin_in_its_sphere_in_HSE06": {"s": 0.003, "p": 0.003, "d": 0.003}, "isotropic_a_MHz": {"HSE06": 78.4, "DD-PBE0": 78.4, "r²SCAN": 91.1, "PBEsol": 120}, "axial_b_MHz": {"HSE06": 5.68, "DD-PBE0": 5.72, "r²SCAN": 5.74, "PBEsol": 6.55}, "principal_values_in_HSE06_MHz": [89.8, 73.2, 72.3], "axis_of_b_in_HSE06": "0.52 0.27 0.81", "quadrupole_coupling_eQVzz/h_MHz": {"HSE06": 211, "DD-PBE0": 211, "r²SCAN": 202, "PBEsol": 202}, "η_in_HSE06": 0.86}, {"nucleus": "¹⁷O", "count": 1, "place_Å": "0.79 0.45 -1.33", "from_the_nearest_atom_with_the_most_spin_Å": 1.61, "neighbours": "1 P at 1.61 Å and 1 In at 2.20 Å", "spin_on_each_atom": {"HSE06": 0.11, "DD-PBE0": 0.11, "r²SCAN": 0.105, "PBEsol": 0.1}, "spin_in_its_sphere_in_HSE06": {"s": 0.003, "p": 0.092}, "isotropic_a_MHz": {"HSE06": -22.4, "DD-PBE0": -22.3, "r²SCAN": -26.8, "PBEsol": -14.8}, "core's_part_of_a_in_HSE06_MHz": 15.8, "axial_b_MHz": {"HSE06": -19.4, "DD-PBE0": -19.4, "r²SCAN": -17.8, "PBEsol": -16.6}, "principal_values_in_HSE06_MHz": [-61.2, -3.29, -2.88], "axis_of_b_in_HSE06": "0.54 0.35 0.77", "quadrupole_coupling_eQVzz/h_MHz": {"HSE06": -6.29, "DD-PBE0": -6.29, "r²SCAN": -6.25, "PBEsol": -5.84}, "η_in_HSE06": 0.94}, {"nucleus": "⁶⁷Zn", "count": 1, "place_Å": "1.84 1.11 0.82", "from_the_nearest_atom_with_the_most_spin_Å": 2.3, "neighbours": "3 O at 1.83 to 1.99 Å and 1 P at 2.30 Å", "spin_on_each_atom": {"HSE06": 0.116, "DD-PBE0": 0.116, "r²SCAN": 0.116, "PBEsol": 0.114}, "spin_in_its_sphere_in_HSE06": {"s": 0.007, "p": 0.042, "d": 0.037}, "isotropic_a_MHz": {"PBEsol": 26.1}, "axial_b_MHz": {"HSE06": 12.2, "DD-PBE0": 12.3, "r²SCAN": 12.5, "PBEsol": 12.1}, "principal_values_in_HSE06_MHz": [47.2, 11.4, 9.69], "axis_of_b_in_HSE06": "0.85 0.50 0.19", "quadrupole_coupling_eQVzz/h_MHz": {"HSE06": -37.3, "DD-PBE0": -37.3, "r²SCAN": -35.3, "PBEsol": -34.4}, "η_in_HSE06": 0.82}, {"nucleus": "¹⁷O", "count": 1, "place_Å": "1.48 0.89 2.77", "from_the_nearest_atom_with_the_most_spin_Å": 3.26, "neighbours": "2 Ga at 1.94 to 1.96 Å and 2 Zn at 1.99 to 2.07 Å", "spin_on_each_atom": {"HSE06": 0.048, "DD-PBE0": 0.048, "r²SCAN": 0.051, "PBEsol": 0.054}, "spin_in_its_sphere_in_HSE06": {"s": 0.003, "p": 0.039}, "isotropic_a_MHz": {"DD-PBE0": -22.5, "r²SCAN": -23.9, "PBEsol": -20.2}, "core's_part_of_a_in_HSE06_MHz": 6.5, "axial_b_MHz": {"HSE06": -7.98, "DD-PBE0": -8.0, "r²SCAN": -8.45, "PBEsol": -8.39}, "principal_values_in_HSE06_MHz": [-38.5, -14.6, -14.6], "axis_of_b_in_HSE06": "0.45 0.25 0.86", "quadrupole_coupling_eQVzz/h_MHz": {"HSE06": 3.12, "DD-PBE0": 3.12, "r²SCAN": 3.09, "PBEsol": 3.03}, "η_in_HSE06": 0.87}, {"nucleus": "⁶⁹Ga", "count": 1, "place_Å": "-0.28 -2.28 0.34", "from_the_nearest_atom_with_the_most_spin_Å": 2.32, "neighbours": "4 O at 1.85 to 2.18 Å and 1 P at 2.32 Å", "spin_on_each_atom": {"HSE06": 0.025, "DD-PBE0": 0.025, "r²SCAN": 0.022, "PBEsol": 0.025}, "spin_in_its_sphere_in_HSE06": {"s": 0.001, "p": 0.007, "d": 0.006}, "isotropic_a_MHz": {"HSE06": 19.4, "DD-PBE0": 19.6, "r²SCAN": 2.52, "PBEsol": 20.3}, "axial_b_MHz": {"HSE06": 8.54, "DD-PBE0": 8.58, "r²SCAN": 7.7, "PBEsol": 7.66}, "principal_values_in_HSE06_MHz": [36.5, 11.5, 10.3], "axis_of_b_in_HSE06": "-0.26 0.97 0.03", "quadrupole_coupling_eQVzz/h_MHz": {"HSE06": 24.4, "DD-PBE0": 24.5, "r²SCAN": 23.7, "PBEsol": 22.6}, "η_in_HSE06": 0.61}, {"nucleus": "¹⁷O", "count": 1, "place_Å": "-0.40 -2.16 -1.62", "from_the_nearest_atom_with_the_most_spin_Å": 2.73, "neighbours": "1 Ga at 1.97 Å and 3 In at 2.18 to 2.38 Å", "spin_on_each_atom": {"HSE06": 0.049, "DD-PBE0": 0.048, "r²SCAN": 0.054, "PBEsol": 0.056}, "spin_in_its_sphere_in_HSE06": {"s": 0.002, "p": 0.041}, "isotropic_a_MHz": {"HSE06": -14.0, "DD-PBE0": -13.9, "r²SCAN": -16.1, "PBEsol": -9.69}, "core's_part_of_a_in_HSE06_MHz": 6.75, "axial_b_MHz": {"HSE06": -8.29, "DD-PBE0": -8.25, "r²SCAN": -9.19, "PBEsol": -8.93}, "principal_values_in_HSE06_MHz": [-30.6, -5.88, -5.57], "axis_of_b_in_HSE06": "-0.13 0.50 0.86", "quadrupole_coupling_eQVzz/h_MHz": {"HSE06": -1.81, "DD-PBE0": -1.79, "r²SCAN": -1.73, "PBEsol": -1.75}, "η_in_HSE06": 0.82}, {"nucleus": "¹⁷O", "count": 1, "place_Å": "-2.07 0.78 -1.66", "from_the_nearest_atom_with_the_most_spin_Å": 2.77, "neighbours": "1 Ga at 1.96 Å and 3 In at 2.18 to 2.33 Å", "spin_on_each_atom": {"HSE06": 0.036, "DD-PBE0": 0.036, "r²SCAN": 0.041, "PBEsol": 0.042}, "spin_in_its_sphere_in_HSE06": {"s": 0.001, "p": 0.03}, "isotropic_a_MHz": {"HSE06": -9.68, "DD-PBE0": -9.65, "r²SCAN": -11.2, "PBEsol": -6.5}, "core's_part_of_a_in_HSE06_MHz": 5.0, "axial_b_MHz": {"HSE06": -6.27, "DD-PBE0": -6.25, "r²SCAN": -6.95, "PBEsol": -6.69}, "principal_values_in_HSE06_MHz": [-22.2, -3.56, -3.27], "axis_of_b_in_HSE06": "0.32 -0.37 0.87", "quadrupole_coupling_eQVzz/h_MHz": {"HSE06": -1.67, "DD-PBE0": -1.66, "r²SCAN": -1.59, "PBEsol": -1.58}, "η_in_HSE06": 0.85}], "agreement_between_methods": {"about": "Each is against HSE06. The overlap is 1 − Σ|s − s′|/Σ(|s| + |s′|) over all atoms, and is 1 where their spins are the same. The counts and the mean are over the shells above that have a principal value of 5 MHz or more in HSE06, and the mean is of the changes' sizes, in the principal value whose axis lies nearest to that of HSE06's largest. DD-PBE0 has nearly HSE06's share of exact exchange in this host, so their agreement is little test.", "DD-PBE0": {"overlap_of_the_atoms'_spins": 1.0, "shells_with_the_same_sign_of_a": "8 of 8", "same_strongest_shell": true, "mean_change_in_the_largest_principal_value_percent": 0}, "r²SCAN": {"overlap_of_the_atoms'_spins": 0.96, "shells_with_the_same_sign_of_a": "8 of 8", "same_strongest_shell": true, "mean_change_in_the_largest_principal_value_percent": 15}, "PBEsol": {"overlap_of_the_atoms'_spins": 0.93, "shells_with_the_same_sign_of_a": "8 of 8", "same_strongest_shell": true, "mean_change_in_the_largest_principal_value_percent": 14}}, "host_crystal": {"space_group": "P2/m", "primitive_cell_Å": ["6.6346 0.0248 0.0275", "-1.6479 2.8543 0.0000", "1.6985 0.9806 8.6074"], "supercell_matrix": [[-2, -3, 1], [0, 3, -1], [-1, -3, -1]], "nearest_image_Å": 13.2}, "run_times": ["a rough start in PBEsol or PBEsol+U, an HSE06 relaxation, and the couplings in HSE06 and then in the three other methods, in VASP (168 atoms): 8,410 s on 32 vCPUs (AMD EPYC)."]}